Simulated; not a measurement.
{"formula": "RbK2CrF8", "space_group": "P2/m", "property": "effective masses", "method": {"name": "r²SCAN+U without spin–orbit coupling or phonons, as the bare bands' conductivity masses, averaged over each edge's carriers at 300 K", "program": "The DFT code and BoltzTraP2 26.3.1"}, "notes": ["A carrier's mass is the harmonic mean over directions.", "The distance to the next band is the least at one k-point, among the states within 0.1 eV of the edge.", "A density-of-states mass is that of one band with both spins which would hold as many carriers.", "The moments are held in their order, which a real crystal may have lost at 300 K. Another order, even of nearly the same energy, can halve or double a heavy mass.", "Values are capped at 50 mₑ. A heavier mass is only rough, and the interpolation's noise can make it far too light.", "These masses can depend strongly on the U, and with the same U two codes differed by a quarter in one of our tests. Real carriers in such a crystal may hop as small polarons, which are left out.", "The remaining notes are on the crystal's structure and ground state.", "In our tests on five chlorides and bromides, the gap in r²SCAN with a U was up to 1.5 eV too narrow. We have tested no fluoride, whose gap may be several eV too narrow.", "r²SCAN+U can choose the wrong magnetic order, or give one to a crystal that really has none."], "caution": "Some of these results are doubtful; see the notes after them.", "structure": {"cell": {"a": 4.716, "b": 5.438, "c": 7.862, "beta": 103.82}, "sites": [["Rb", "1a", 0, 0, 0], ["K", "2n", 0.3892, 0.5, 0.6914], ["Cr", "1c", 0, 0, 0.5], ["F", "2m", 0.3076, 0, 0.7006], ["F", "2n", 0.2873, 0.5, 0.9974], ["F", "4o", 0.17, 0.2373, 0.3964]], "relaxed_in": "r²SCAN+U (U = 1 eV on Cr)", "starting_structure": "a calculated one from the Alexandria database"}, "values": {"electron_mass_mₑ": 17, "electron_masses_by_direction_mₑ": {"along b": 10, "along a": 13, "normal to the ab plane": "over 50"}, "electron_density_of_states_mass_mₑ": 15, "effective_density_of_conduction_states_at_300_K_per_cm3": 1.5e+21, "distance_to_the_next_conduction_band_of_its_spin_eV": 0.0, "distance_to_the_conduction_bottom_of_the_other_spin_eV": 0.03, "hole_mass_mₑ": 34, "hole_masses_by_direction_mₑ": {"at 15° from [10−1]": 28, "along b": 34, "at 13° from [101]": 44}, "hole_density_of_states_mass_mₑ": 17, "effective_density_of_valence_states_at_300_K_per_cm3": 1.8e+21, "distance_to_the_next_valence_band_of_its_spin_eV": 0.0, "distance_to_the_valence_top_of_the_other_spin_eV": 1.28}, "ground_state": {"method": "r²SCAN+U", "program": "dft", "energy_above_hull_meV_per_atom": 24, "magnetic_order": "ferrimagnetic", "kind_of_order_is_decided_in_this_method": false}, "notes_on_the_results": {"notes": ["Electrons: 10.3 mₑ along b, 12.7 along a and over 980 normal to the ab plane, with a harmonic mean of 17.0. Their density-of-states mass, that of one band with both spins which would hold as many carriers as all their valleys do, is 15.4 mₑ. At the edge's own wavevector, the next band of its spin lies 0.11 eV higher. Among the states within 0.1 eV of the edge, that vertical distance falls to zero. The other spin's edge lies about 0.03 eV higher.", "Two bands of one spin meet at the valence top, to within 5 meV.", "The gap of these bands, 1.20 eV, is well under HSE06's, 3.26, but HSE06 can overstate the gaps of such compounds, so either may be the nearer.", "The magnetic cell is twice as large as the crystal's primitive cell. That folds the bands, so the next band can be the same one, brought from another wavevector.", "The remaining notes are on the crystal's structure and ground state.", "The crystal's relaxation began in space group P-1 with 12 atoms in the primitive cell, and ended within 0.03 Å of the higher symmetry of space group P2/m.", "The magnetic order is undecided, since the orders that were compared may have ended in different structures or states."], "on_the_method": {"known_error": "We have no test on magnets or on bands as narrow as its electrons' and holes', whose masses depend strongly on the functional and the U, and whose real carriers often hop as small polarons."}}, "run_times": {"this_property": ["r²SCAN+U single point with band energies, 4 runs (24 atoms, 100 k-points, spin-polarised): from 42 s (bands at 74 k-points) to 3.1 min (bands at 320 k-points) on 16 vCPUs (Intel Xeon), summing to 7.8 min.", "BoltzTraP2, band interpolation and Boltzmann transport (24 atoms, 8 bands, 344 irreducible k-points): 3 s on 4 vCPUs (AMD EPYC).", "Together these used 2.1 vCPU-hours."]}}